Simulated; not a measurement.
{"formula": "Ti2Pd6Cu", "space_group": "Fmmm", "property": "optical response and colour of a metal", "method": {"name": "r²SCAN", "program": "dft", "known_error": "In our tests on 21 metals, its reflectance near 633 nm missed the measured one by 4 percentage points in the median, but by 19 to 28 in copper, TiN and AuAl₂, and in an earlier test by 38 in VN."}, "notes": ["The spectrum is that of independent particles, without local fields or spin–orbit coupling. The free electrons' damping isn't calculated, but taken as 0.1 eV. The transitions between bands are smeared by 0.1 eV, and their lifetimes, which would smooth peaks and dips, are left out.", "A reflectance is a flat surface's at normal incidence, and the colour is that of its mirror reflection in daylight. They and ε are means over polarisations. The film is free-standing and has that mean ε, and the sunlight is AM1.5G. The sphere is far smaller than the wavelength, and a value for a range is a mean over photon energy. The dip is the lowest clear local minimum from 390 to 750 nm, and its place is only rough.", "The lowest plasmon is taken as the first energy at which ε₁ rises through zero with an ε₂ under 2, or under 5 if that zero is sharp. The strongest peak of energy loss can lie far higher. Over 8 eV ε₁ often grazes zero, so the plasmon can be many eV wide, and another zero could have counted. Its energy hasn't been tested against measurement."], "structure": {"cell": {"a": 4.099, "b": 10.704, "c": 12.073}, "sites": [["Ti", "8i", 0, 0, 0.3488], ["Pd", "8h", 0, 0.3372, 0], ["Pd", "16m", 0, 0.1509, 0.1705], ["Cu", "4a", 0, 0, 0]], "relaxed_in": "r²SCAN", "starting_structure": "a calculated one from the Alexandria database"}, "values": {"unscreened_plasma_energy_of_free_electrons_eV": 3.18, "least_unscreened_plasma_energy_over_polarisations_eV": 2.61, "polarisation_of_plasmon_and_onset": "along a", "lowest_plasmon_eV": 9.2, "interband_onset_eV": null, "reflectance_percent": {"450 nm": 57, "550 nm": 58, "633 nm": 56, "650 nm": 56}, "permittivity_at_633_nm": {"ε1": 4.8, "ε2": 26}, "dip_in_reflectance": {"wavelength_nm": 620, "reflectance_percent": 56}, "interband_ε2": {"0.5 eV": 57, "0.75 eV": 46, "1 eV": 41, "1.25 eV": 39, "1.5 eV": 33, "2 eV": 26, "3 eV": 24, "5 eV": 7.0}, "colour_CIELAB": {"L*": 80, "a*": -1, "b*": 0, "C*": 1}, "sunlight_absorbed_by_an_opaque_piece_percent": 40, "daylight_through_a_10_nm_film_percent": 16, "width_of_hyperbolic_range_eV": 0.0, "absorption_of_a_small_sphere_in_water_um2_per_um3": {"400 to 700 nm": 10, "700 to 1350 nm": 3.8}, "mean_interband_ε2_from_800_to_2500_nm": 42}, "ground_state": {"method": "r²SCAN", "program": "dft", "energy_above_hull_meV_per_atom": 80, "magnetic_order": "none"}, "notes_on_the_results": {"notes": ["The free electrons' plasma energy is 3.18 eV (3.7 along a, 3.1 along b and 2.6 along c). The plasmon is given for light polarised along a, where the crystal conducts best. That polarisation's ε₁ first rises through zero at 0.85 eV, but with an ε₂ of 40 that is too damped to count as a plasmon. The lowest zero that is sharp, or has little loss, is the plasmon at 9.20 eV.", "For light polarised along a, the ε₂ of the transitions between bands is already over 1 at 0.3 eV, the lowest energy that is looked at, so no onset is given. A clear window, in which it stays under 1 just above the plasmon, is looked for only where the plasmon lies under 5 eV.", "At 633 nm, by axis, ε is 1.1 + 28i along a, 14 + 27i along b and −0.16 + 24i along c. Depending on the polarisation, it reflects 58% along a, 54% along b and 57% along c, a contrast of 4 points.", "The absorption of a small sphere of it in water has no strong, clear peak between 0.5 and 5 eV, but rises to 74 μm² per μm³ by 5 eV. The sphere's plasmon needs ε₁ near −3.5 and a small ε₂.", "From 2.23 eV to 2.92 eV, ε₁ is negative for one polarisation and positive for another, and that is the widest of several such stretches. But to count as hyperbolic it has to be larger in size than ε₂ in both, and no such range is 0.05 eV wide. Within that stretch it comes nearest at 2.37 eV, where ε is 1.3 + 25i along a, 2.1 + 31i along b and −1.7 + 25i along c."]}, "run_times": {"this_property": ["r²SCAN single point with independent-particle optics (9 atoms, 648 k-points, 158 bands, k·p interpolation between the k-points): 10 min on 4 vCPUs (Intel Xeon)."]}}